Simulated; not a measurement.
{"formula": "Er2V2O7", "space_group": "Fd-3m", "property": "a calculation that gave no result", "of": {"calculation": "a slab", "settings": {"faces": 3, "most_electrons": 3000, "hybrid_electrons": 1200, "states": true, "thickness": 12, "hybrid": true}, "face": "(3 3 1)", "cut": "2 of 2"}, "method": {"name": "a slab, for the crystal as relaxed in r²SCAN+U (U = 1 eV on V)", "program": "our DFT code"}, "notes": ["The remaining notes are on the crystal's structure and ground state.", "Er is calculated as trivalent, with its 4f electrons held in the core, so their moment and levels are left out. Its PAW file is pslibrary's, regenerated with an added f projector that was set by agreement with VASP.", "r²SCAN+U can choose the wrong magnetic order, or give one to a crystal that really has none.", "A U can give moments to a compound with one d electron that really has none, as it does the metal SrVO₃, and VO₂, whose ions really pair."], "caution": "Some of these results are doubtful; see the notes after them.", "structure": {"origin_choice": 2, "cell": {"a": 9.935}, "sites": [["Er", "16c", 0, 0, 0], ["V", "16d", 0.5, 0.5, 0.5], ["O", "8a", 0.125, 0.125, 0.125], ["O", "48f", 0.4184, 0.125, 0.125]], "relaxed_in": "r²SCAN+U (U = 1 eV on V)", "starting_structure": "a calculated one from the Materials Project"}, "ground_state": {"method": "r²SCAN+U", "program": "our DFT code", "energy_above_hull_meV_per_atom": 37, "magnetic_order_without_4f_moments": "ferromagnetic"}, "notes_on_the_results": {"notes": ["Those differ slightly, which adds to the error of any difference between the runs, and can by itself fail a check.", "The slab of (3 3 1) gave no values. A run needed more time or memory than it was given.", "The remaining notes are on the crystal's structure and ground state.", "Learned potentials relaxed some other structures of this formula and put them higher, and DFT didn't calculate them, so one may still be lower."]}, "run_times": {"this_calculation": ["The learned potential PET-OMat, first guess at the structure, which DFT may not use (22 atoms): 8 s on 4 vCPUs (Intel Xeon).", "The learned potential PET-OMat, screening and relaxations of candidate slabs, 5 runs: from 10 s (at most 96 atoms) to 7.3 min (at most 200 atoms, 4 faces) on 16 vCPUs, summing to 16 min.", "Our DFT code, r²SCAN+U single point, 4 runs (spin-polarised, cell with vacuum): from 8.5 min (132 atoms, 12 k-points) to 2.3 h (176 atoms, 32 k-points) on 32 vCPUs, summing to 3.2 h.", "Our DFT code, r²SCAN+U single point, 8 runs (spin-polarised): from 17 s (44 atoms, 72 k-points) to 36 min (176 atoms, 8 k-points, cell with vacuum) on 16 vCPUs, summing to 1.8 h.", "Our DFT code, r²SCAN+U single point, 2 runs (22 atoms, 120 k-points, spin-polarised): 97 s to 2.2 min each on 4 vCPUs (Intel Xeon).", "Our DFT code, r²SCAN+U single point, unfinished (132 atoms, 40 k-points, spin-polarised, cell with vacuum): 80 min on 32 vCPUs (Intel Xeon).", "Our DFT code, r²SCAN+U single point, with its SCF unconverged (110 atoms, 12 k-points, spin-polarised, cell with vacuum): 50 min on 32 vCPUs (Intel Xeon).", "Our DFT code, r²SCAN+U single point, out of memory (110 atoms, 12 k-points, spin-polarised, cell with vacuum): 17 s on 16 vCPUs (Intel Xeon).", "Our DFT code, r²SCAN+U single point, out of memory (176 atoms, 32 k-points, spin-polarised, cell with vacuum): 14 s on 32 vCPUs (Intel Xeon).", "Our DFT code, r²SCAN+U single point (110 atoms, 12 k-points, spin-polarised, cell with vacuum): 27 min on 32 vCPUs (Intel Xeon).", "Our DFT code, r²SCAN+U relaxation in a fixed cell, 4 runs (spin-polarised): from 2.9 min (22 atoms, 120 k-points, 6 steps) to 30 min (110 atoms, 24 k-points, cell with vacuum, 7 steps) on 16 vCPUs, summing to 78 min.", "Our DFT code, r²SCAN+U single point with band energies (110 atoms, 48 k-points, bands at 17 k-points, spin-polarised, cell with vacuum): 29 min on 16 vCPUs (Intel Xeon).", "Our DFT code, r²SCAN+U single point with band energies, 2 runs (22 atoms, bands at 1 k-point, spin-polarised): 25 s (3×3×3 k-mesh) and 32 s (4×4×4 k-mesh) on 4 vCPUs (Intel Xeon).", "Our DFT code, HSE06 single point with band energies (22 atoms, 3×3×3 k-mesh, bands at 2 k-points, spin-polarised): 2.0 min on 16 vCPUs (Intel Xeon).", "Together these used 249 vCPU-hours."]}}